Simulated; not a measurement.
{"formula": "FeV2O6", "space_group": "C2/m", "property": "relaxed structure and formation energy", "method": {"name": "r²SCAN+U (U = 2.5 eV on Fe and 1 eV on V)", "program": "dft", "known_error": "On oxides and halides with a U in our tests, it missed measured formation enthalpies by 0.03 eV per atom and volumes by 1% on average. Its competing phases and elements may have used any of our builds. Put on one zero, their energies agreed within 0.13 meV per atom in nine of ten, but about one magnetic run in fifty ended in another state."}, "notes": ["The hull is built from a list of measured and predicted phases of these elements, in the same method. Most of those were relaxed by a learned potential and then loosely by DFT, which in a few left the potential's cell as it was.", "The energies of the metals with a U, and of O₂, F₂ and Cl₂, each have a shift that is fitted to measured formation enthalpies.", "A label such as O1 counts that element's sites, in the structure's order.", "The formation energy is relative to Fe's fitted energy, V's fitted energy and O₂'s fitted energy.", "Its gap is called direct or indirect in the zone of the magnetic cell, which is twice as large as the crystal's primitive cell and folds its bands.", "In our tests on oxides, the gap in r²SCAN with a U missed measured ones by 0.5 eV on average, and was about as often too wide as too narrow.", "r²SCAN+U can choose the wrong magnetic order, or give one to a crystal that really has none."], "caution": "Some of these results are doubtful; see the notes after them.", "values": {"formation_energy_eV_per_atom": -2.19, "energy_above_hull_meV_per_atom": 13, "band_gap_eV": 1.41, "gap_is_direct": false, "least_direct_gap_eV": 1.43, "density_g_per_cm3": 4.13, "volume_Å3_per_atom": 11.32, "magnetic_order": "antiferromagnetic", "kind_of_order_is_decided_in_this_method": false, "net_moment_μB_per_formula_unit": 0.0, "dimensions_of_bonding": 3, "is_polar": false, "nearest_neighbours_Å": {"V–O": 1.66, "Fe–O": 2.0}, "neighbours": {"Fe": "6 O (2 at 2.00 and 4 at 2.22 Å) [FeO₆ octahedron, uneven bonds, angles 76 to 104°]", "V": "5 O (4 at 1.66 to 1.85 and 1 at 2.09 Å) [distorted VO₅ square pyramid; 1 more O at 2.74 Å]", "O1": "1 V at 1.67 Å and 1 Fe at 2.00 Å (V–O–Fe 135°)", "O2": "3 V (2 at 1.85 and 1 at 2.09 Å, the nearest two 142° apart)", "O3": "1 V at 1.66 Å and 2 Fe at 2.22 Å"}, "shortest_distances_of_other_pairs_Å": {"V–V": 3.17, "Fe–V": 3.39, "Fe–Fe": 3.49}, "lowest_mixture_of_other_formulas": [{"formula": "Fe2V4O13", "space_group": "P2_1/c", "share_of_atoms": 0.528, "formation_energy_eV_per_atom": -2.169, "structure_is_from": "the Materials Project"}, {"formula": "VO2", "space_group": "P2_1/c", "share_of_atoms": 0.333, "formation_energy_eV_per_atom": -2.465, "structure_is_from": "our own calculations"}, {"formula": "Fe2O3", "space_group": "R-3c", "share_of_atoms": 0.139, "formation_energy_eV_per_atom": -1.703, "structure_is_from": "the Materials Project"}], "energy_above_that_mixture_meV_per_atom": 13}, "measured": ["Measured on Fe(VO3)2 (phase not stated): formation enthalpy -1899 kJ/mol, or -2.187 eV/atom (298 K).", "Measured on Fe(VO3)2 (phase not stated): formation enthalpy -1899 kJ/mol (298 K)."], "structure": {"cell": {"a": 9.301, "b": 3.493, "c": 6.697, "beta": 110.47}, "sites": [["Fe", "2a", 0, 0, 0], ["V", "4i", 0.1972, 0, 0.6591], ["O", "4i", 0.0396, 0, 0.7254], ["O", "4i", 0.305, 0, 0.4328], ["O", "4i", 0.3466, 0, 0.886]], "relaxed_in": "r²SCAN+U (U = 2.5 eV on Fe and 1 eV on V)", "before_relaxation": {"source": "a calculated one from the Open Quantum Materials Database", "space_group": "C2/m", "cell": {"a": 9.218, "b": 3.552, "c": 6.573, "beta": 113.92}, "sites": [["Fe", "2a", 0, 0, 0], ["V", "4i", 0.1851, 0, 0.6424], ["O", "4i", 0.0239, 0, 0.7108], ["O", "4i", 0.3097, 0, 0.4363], ["O", "4i", 0.344, 0, 0.891]]}}, "notes_on_the_results": {"notes": ["DFT reaches this structure both by itself and after a learned potential has taken the relaxation's first steps. No distortion of lower symmetry was looked for, except any that an order of spins or orbitals brings, so the crystal may be unstable against one.", "Through its 6 O, Fe shares edges with 2 Fe, and corners with 6 V. Through its 5 O, V shares edges with 2 V, and corners with 3 Fe and 2 V (V–O–V 142°).", "Another structure of this formula, one from the Materials Project in space group C2/c, lies 2 meV per atom above the crystal, which counts as a tie, and its volume is about 20% larger.", "The magnetic order is undecided, since the lowest states are too close to rank with confidence.", "Occupations of the d shells' natural orbitals, out of 1 for each spin, with U = 2.5 eV on Fe and 1 eV on V: Fe, majority 1.00, 0.99 × 2, 0.98, 0.97 and minority 0.98, 0.13, 0.06, 0.04, 0.03; V, majority 0.38, 0.36, 0.32, 0.31, 0.28 and minority 0.37, 0.35, 0.29, 0.28, 0.25.", "The electrons with a U may settle in several states, and this is the lowest that a search found in this cell."]}, "run_times": {"relaxation_and_ground_state": ["The learned potential PET-OMat, first guess at the structure, which DFT may not use (9 atoms): 11 s on 4 vCPUs (AMD EPYC).", "r²SCAN+U single point, 18 runs: from 8 s (9 atoms, 108 k-points, light settings) to 22 s (18 atoms, 54 k-points, spin-polarised, light settings) on 4 vCPUs (AMD EPYC), summing to 4.6 min.", "r²SCAN+U single point, 7 runs (spin-polarised): from 10 s (18 atoms, 60 k-points, light settings) to 30 s (36 atoms, 36 k-points, light settings) on 16 vCPUs (AMD EPYC), summing to 2.1 min.", "r²SCAN+U search for the lowest filling of the orbitals, 3 runs (spin-polarised, light settings): from 12 s (18 atoms, 15 k-points) to 41 s (9 atoms, 30 k-points) on 4 vCPUs (AMD EPYC), summing to 83 s.", "r²SCAN+U relaxation, 2 runs (9 atoms, spin-polarised): 11 s (108 k-points, 3 steps) and 26 s (80 k-points, 15 steps) on 16 vCPUs (AMD EPYC).", "r²SCAN+U relaxation (9 atoms, 72 k-points, spin-polarised, 7 steps): 27 s on 4 vCPUs (AMD EPYC).", "r²SCAN+U single point with band energies, 3 runs (18 atoms, 242 k-points, spin-polarised): from 15 s (bands at 24 k-points) to 24 s (bands at 104 k-points) on 16 vCPUs (AMD EPYC), summing to 54 s.", "Together these used 84 vCPU-minutes."]}}